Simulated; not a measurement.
{"film": "amorphous In–Ga–Zn oxide (In:Ga:Zn = 4:1:1)", "defect": "one added H", "method": "Plane-wave PAW DFT in our DFT code, at the one k-point (¼, ¼, ¼) and at the film's own fixed lattice. r²SCAN found the structures, with the middle of a smooth cutoff at 330 eV in the searches and then at 540 eV. HSE06, DD-PBE0 and HISS are single points at those structures, at 510 eV. DD-PBE0 has 1/ε∞ = 0.257 of exact exchange, by the film's calculated ε∞, and HISS is a double range-separated hybrid. An even number of electrons was relaxed without spin, and then tested for a lower magnetic state in r²SCAN, but in the hybrids only at saddles with a narrow gap. \"HSE06, relaxed\" is no single point, but has each structure converged again in HSE06. At each charge DFT relaxed starting structures about the site, and for a full shell that stayed there a learned potential proposed more. The lowest form at the site was taken, which needn't be the lowest in the cell. Where hops were searched, it then settled, step by step, into any lower minimum that it reaches with its electrons kept, either over less than 0.2 eV or, if that minimum is no hop away, by a way no higher than its lowest hop. Values are for the settled form unless they say otherwise. H was searched throughout one sphere, of radius 3.5 Å about an O, so its forms lie at different places. At +1 it's a hydroxyl. At −1 it was searched as H⁻ on metal, and separately as a hydroxyl beside two electrons that metals trap within 4.2 Å of the H, and a level takes the lower of those in each method unless it says otherwise. That second search mostly began by drawing two metals together as the O between them made way. It had no learned potential, hops or settling, so how fast its form arises is unknown, and charge 0 wasn't started from it. A formation energy has the Fermi level at the conduction edge, counts O from ½O₂ and H from ½H₂ at rest, and has Kumagai and Oba's correction for a charge's images. A level (q/q′) is the Fermi level at which those charges tie. Levels are counted from the same method's conduction edge in the perfect cell, with its atoms at rest, so a negative one is in the gap and a positive one in the band. A hop moves an O or H by over 1.5 Å to another site, or changes what an H is bonded to. It keeps any trapped electrons at every minimum and saddle on its way, and in r²SCAN has a barrier back of at least 0.15 eV. Its barrier is r²SCAN's highest saddle over the start, with no zero-point energy or correction for images. Where it has several, those within 0.1 eV of that one were tested too, and some lower ones, as where its prefactor is large. Its rate adds the waiting time over any of them that lengthens the wait by a quarter or more in some method. An untested one may still be the slowest. A rate is along that one way, and counts no time in any minimum but the start. A hop's end may fall further. A single hop may be undone, so these aren't the activation energies of diffusion. Rates are from harmonic transition-state theory with quantum modes and no thermal expansion, times Skodje and Truhlar's tunnelling factor for a parabolic barrier. A prefactor is one saddle's rate divided by exp(−barrier/kT), so it includes the zero-point energy, which the barrier leaves out. Every method's rate has r²SCAN's prefactor, in which any other mode within 15 cm⁻¹ of zero counts as 15. A site that has no such form, as one that traps nothing, has no value. A hop is a site's lowest of its sort in r²SCAN, even where the defect would sooner ionise. A site has no value where none of that sort was converged, and may have none where its search suggests a lower one, so those that have one needn't be typical. Nor has it one in a method in which the hop is shallow, with a filled level at its start or a counted saddle over the conduction edge or within 0.3 eV of it. Two sites of a cell that give the same values, as where they lead to one form, count once. Each quantity is over the sites that have it in all the methods shown, and a method that lacks over a fifth of its sites isn't shown. Sites are grouped by the metals about the vacant site, the hydroxyl's O or the hydride, and for a level about the O that was taken out.", "film's_making": "The film is modelled by 7 cubic, periodic and stoichiometric cells of 174 atoms, with no surface and no hydrogen of their own. A learned potential cooled each from a melt, at 10 K/ps from 1,900 to 700 K, at no pressure. 1 more of this film's cells was dropped for beginning to crystallise. r²SCAN relaxed the cells to zero pressure, though a cube keeps a shear stress of about 1 GPa, and aged them: it put a vacancy (neutral, and +2) or a proton at each O, or a hydride beside each metal atom, relaxed, undid that and relaxed again, and kept any form that was over 0.04 eV lower with no O–O or metal–metal bond. A wider search can still find lower ones. A sputtered or ALD film isn't made so, and its structure may differ.", "known_errors": {"levels": "At 34 sites r²SCAN's search was repeated with twice the effort and another seed. Of their 60 forms, 49 kept their energy within 0.05 eV. Seven came out lower, by up to 0.4 eV (about 30% of r²SCAN's gap), and four higher, by up to 0.75. Forms in five compositions were relaxed again in cells eight times as large, in r²SCAN at the lower cutoff and with no new search. Some bare vacancies then gave their electrons to the band, and fell by 0.4 to 1.5 eV (30% of r²SCAN's gap or more), so the small cell can hold forms that a film wouldn't. They were all three neutral ones whose filled level lay within 0.3 eV of the conduction edge, three of 13 from there to 0.7, and seven of nine at +1 within 0.6, but none of 13 deeper forms. With electrons kept at the defect, 39 levels moved by 0.05 eV (root mean square; 4% of that gap), and 81 formation energies by 0.06, but 20 others, in which more than five atoms move over 0.5 Å, by 0.18 (15%). At the same structures, 16 r²SCAN levels differed in VASP by 0.04 eV, and 40 formation energies by 0.07 (root mean squares; 3 and 5% of the gap). From each method's conduction edge, 29 levels lay on average 0.57 eV higher in r²SCAN than in the RPA with G₀W₀'s edge, and 0.40 higher in HSE06 (19 and 14% of G₀W₀'s gap). DD-PBE0's and HISS's differed from the RPA's by 2 and 5% of it (root mean squares), though their gaps are 17% wider. Those tests were made before the hydroxyl was searched at −1. With about twice the starts its energy stayed within 0.05 eV at 17 of 24 sites, fell at six, by up to 0.3 eV (about 25% of r²SCAN's gap), and rose at one, by 0.4. A site then also starts from the whole cell's other minima, which lowered about one in eight, by a median of 0.3 eV and up to 1.2. Others may be missed by as much. In cells eight times as large, 20 forms with two electrons trapped beside one H were relaxed again too. Five of the nine whose filled level lay over r²SCAN's conduction edge or within 0.3 eV of it gave them to the band, but none of 11 deeper ones. With their electrons kept, their levels moved by 0.05 eV (root mean square; 3% of r²SCAN's gap). With the hydroxyl, 13 r²SCAN levels differed in VASP by 0.02 eV (2% of the gap), and 11 lay on average 0.57 eV over the RPA's, HSE06's 0.36 over, DD-PBE0's 0.04 under and HISS's 0.06 over (19, 12, 1 and 2% of G₀W₀'s gap). The correction for images puts its whole charge at the H, which by a model of two point charges lowers its level by about 0.02 eV.", "hops": "At 34 sites r²SCAN's search was repeated with twice the effort and another seed. Of their 50 lowest barriers, 37 stayed within 0.05 eV. The rest moved by a median of 24%, and three several-fold, mostly as the defect began in another form. At the full cutoff and with opposite finite differences, 12 hops' r²SCAN prefactors moved by 0.08 of a decade (root mean square; 20%), but the harmonic approximation itself wasn't tested. Converged again in cells eight times as large, in r²SCAN at the lower cutoff, 61 barriers moved by 0.10 eV (root mean square; 12% of their mean), and most where the defect rearranges the film widely. Nine more had saddles whose filled level lay over r²SCAN's conduction edge or within 0.3 eV of it, and at least four of those ionised. Even with their electrons kept at the defect, the nine fell by 25% on average (17% in HSE06 at those structures), and two by over 75%. At the same structures, 31 r²SCAN barriers differed in VASP by 0.05 eV (root mean square; 6%). Against the RPA at the same structures, 36 barriers of defects with H were on average 12% lower in r²SCAN, and 7 to 8% in HSE06 and DD-PBE0, while HISS's scattered by 12%. For 24 of bare vacancies, the root mean square difference was 5% in HSE06 and DD-PBE0, 10% in r²SCAN and 14% in HISS. "}, "lab_check": {"levels": "We found no measured thermodynamic level or formation energy of this defect in an amorphous film, so those and their trends with composition are unchecked. r²SCAN and HSE06 make H a shallow donor in crystalline ZnO, In₂O₃ and β-Ga₂O₃, as H or muonium is observed to be, while DD-PBE0 and HISS put its (+1/−1) level 0.3 eV under β-Ga₂O₃'s conduction edge. In dense amorphous InGaZnO₄ each method makes the lowest H⁺ stabler than the lowest H⁻ up to the conduction edge, in all eight cells, and in HSE06 no neutral atom was stable at any of 58 sites, as measured carriers and muons imply. A hydroxyl beside two trapped electrons, which was searched after that check, is stabler than the cell's lowest H⁺ at the edge in one of them in DD-PBE0 and HISS, and in none in r²SCAN or HSE06. With no bar set, H⁻'s filled level there (at the 50 or so sites where it stood out from the valence band) was on average 27% shallower in HSE06 than a measured state that grows with H but may be OH's, and 3 to 6% deeper in HISS and DD-PBE0. Five of hydrogen's harmonic wavenumbers in crystalline ZnO and In₂O₃ were 5.3% from measured ones in r²SCAN (root mean square, with the stretches' anharmonicity taken out), which just misses our bar of 5%. HSE06's gap of amorphous InGaZnO₄ is 21% under measured ones, and DD-PBE0's and HISS's are 8 to 9% over.", "hops": "We found no measurement of single hops in a film, or of H⁻'s, so only H⁺'s long-range diffusion was tested. For H⁺ in crystalline In₂O₃, HSE06's diffusivity at 450 °C was 6 times the measured one, within our bar of 30 times, but its activation energy was 44% (0.21 eV) too high, which misses our bar of 25%. In amorphous InGaZnO₄, HSE06's diffusivity (a geometric mean of eight cells) was off from four measured ones by a factor of 12 (from the logarithms' root mean square), within the bar of 30, being about 12 times too low at 100 °C and 19 times too high at 400. Its activation energy was 54% (0.44 eV) over the slope through those four, which misses the bar of 25%, and the other methods' were 46 to 68% over. The search was widened after the first comparison, in which HSE06 had a factor of 14 and 61%. The four are from one study, by way of a later paper's figure, of films rich in H whose ratio we took to be 1:1:1, and don't lie on one line: deuterium's slope up to 200 °C is 0.89 eV, and H's from 300 °C is 1.29. In crystalline ZnO, where we set no bar as measured slopes disagree, HSE06's diffusivity at 300 °C was about 85 times two measured ones, which traps may lower. Models of films' anneals and transistors' drift that were built on like calculations have missed their tests against measurements."}, "density_g/cm³": 6.37, "sites": "28 in 7 cells, each chosen at random, apart from its cell's others", "mean_gap_eV": {"r²SCAN": 1.17, "HSE06": 2.21, "DD-PBE0": 2.96, "HISS": 3.11, "HSE06, relaxed": 2.28}, "sites_that_trap_no_further_electrons_in_r²SCAN,_which_alone_searched_them": 0, "other_sites_by_their_stable_charge_at_the_conduction_edge,_before_any_hop": {"r²SCAN": {"+1": 28}, "HSE06": {"+1": 28}, "DD-PBE0": {"+1": 28}, "HISS": {"+1": 28}, "HSE06, relaxed": {"+1": 25}}, "sites_whose_lowest_way_out_found_in_r²SCAN_is_to_ionise,_by_charge": {"−1": 15}, "the level (+1/−1) from the conduction edge, in eV": {"sites": 25, "mean": {"r²SCAN": 1.07, "HSE06": 0.91, "DD-PBE0": 0.59, "HISS": 0.6, "HSE06, relaxed": 0.87}, "standard_deviation": {"r²SCAN": 0.2, "HSE06": 0.21, "DD-PBE0": 0.21, "HISS": 0.22, "HSE06, relaxed": 0.21}, "least": {"r²SCAN": 0.76, "HSE06": 0.65, "DD-PBE0": 0.32, "HISS": 0.24, "HSE06, relaxed": 0.6}, "most": {"r²SCAN": 1.51, "HSE06": 1.38, "DD-PBE0": 1.06, "HISS": 1.18, "HSE06, relaxed": 1.32}, "note": "At 12 of those 25 sites it rests on a form that is shallow in r²SCAN, with a filled level over the conduction edge or within 0.3 eV of it, and half or more of such forms ionised in a larger cell."}, "the level (+1/−1) from the conduction edge once each charge has made the most downhill of its lowest few hops, if any, in eV": {"sites": 26, "mean": {"r²SCAN": 1.08, "HSE06": 0.92, "DD-PBE0": 0.59, "HISS": 0.6, "HSE06, relaxed": 0.87}, "standard_deviation": {"r²SCAN": 0.2, "HSE06": 0.21, "DD-PBE0": 0.21, "HISS": 0.21, "HSE06, relaxed": 0.21}, "least": {"r²SCAN": 0.76, "HSE06": 0.65, "DD-PBE0": 0.32, "HISS": 0.24, "HSE06, relaxed": 0.6}, "most": {"r²SCAN": 1.51, "HSE06": 1.38, "DD-PBE0": 1.06, "HISS": 1.18, "HSE06, relaxed": 1.32}, "note": "At 12 of those 26 sites it rests on a form that is shallow in r²SCAN, with a filled level over the conduction edge or within 0.3 eV of it, and half or more of such forms ionised in a larger cell."}, "the formation energy at charge +1, in eV": {"sites": 25, "mean": {"r²SCAN": -1.17, "HSE06": -1.01, "DD-PBE0": -0.69, "HISS": -0.65, "HSE06, relaxed": -0.96}, "standard_deviation": {"r²SCAN": 0.22, "HSE06": 0.23, "DD-PBE0": 0.23, "HISS": 0.28, "HSE06, relaxed": 0.23}, "least": {"r²SCAN": -1.73, "HSE06": -1.58, "DD-PBE0": -1.26, "HISS": -1.29, "HSE06, relaxed": -1.5}, "most": {"r²SCAN": -0.77, "HSE06": -0.6, "DD-PBE0": -0.27, "HISS": -0.21, "HSE06, relaxed": -0.53}, "HSE06's_mean_by_the_metals": {"In2": "-1.23 at 5 sites", "In2Ga": "-1.17 at 3 sites", "In2Zn": "-1.01 at 6 sites", "In3": "-0.88 at 7 sites"}}, "the formation energy at charge −1, in eV": {"sites": 28, "mean": {"r²SCAN": 0.95, "HSE06": 0.8, "DD-PBE0": 0.48, "HISS": 0.52, "HSE06, relaxed": 0.76}, "standard_deviation": {"r²SCAN": 0.36, "HSE06": 0.39, "DD-PBE0": 0.39, "HISS": 0.4, "HSE06, relaxed": 0.4}, "least": {"r²SCAN": 0.4, "HSE06": 0.16, "DD-PBE0": -0.18, "HISS": -0.39, "HSE06, relaxed": 0.13}, "most": {"r²SCAN": 1.9, "HSE06": 1.7, "DD-PBE0": 1.36, "HISS": 1.27, "HSE06, relaxed": 1.65}, "note": "At 13 of those 28 sites it rests on a form that is shallow in r²SCAN, with a filled level over the conduction edge or within 0.3 eV of it, and half or more of such forms ionised in a larger cell."}, "the highest filled Kohn–Sham level with over 8% on H, where that is near or over the valence edge, at charge −1, from the conduction edge, in eV": {"sites": 21, "mean": {"r²SCAN": -0.87, "HSE06": -1.73, "DD-PBE0": -2.48, "HISS": -2.53, "HSE06, relaxed": -1.81}, "standard_deviation": {"r²SCAN": 0.11, "HSE06": 0.11, "DD-PBE0": 0.12, "HISS": 0.12, "HSE06, relaxed": 0.12}, "least": {"r²SCAN": -1.09, "HSE06": -1.93, "DD-PBE0": -2.68, "HISS": -2.75, "HSE06, relaxed": -2.02}, "most": {"r²SCAN": -0.68, "HSE06": -1.53, "DD-PBE0": -2.28, "HISS": -2.33, "HSE06, relaxed": -1.58}, "HSE06's_mean_by_the_metals": {"In2": "-1.68 at 5 sites", "InZn": "-1.73 at 8 sites"}, "note": "It leaves out any site whose level is buried in the valence band in one of these methods, and so may be too shallow."}, "the trapped electrons' Kohn–Sham level, where it's the highest filled one, at charge −1, from the conduction edge, in eV": {"sites": 24, "mean": {"r²SCAN": -0.18, "HSE06": -0.68, "DD-PBE0": -1.37, "HISS": -1.15, "HSE06, relaxed": -0.85}, "standard_deviation": {"r²SCAN": 0.31, "HSE06": 0.4, "DD-PBE0": 0.42, "HISS": 0.48, "HSE06, relaxed": 0.34}, "least": {"r²SCAN": -0.8, "HSE06": -1.46, "DD-PBE0": -2.17, "HISS": -2.07, "HSE06, relaxed": -1.57}, "most": {"r²SCAN": 0.31, "HSE06": -0.04, "DD-PBE0": -0.69, "HISS": -0.34, "HSE06, relaxed": -0.35}, "note": "It leaves out any site whose level is buried in the valence band in one of these methods, and so may be too shallow. At 14 of those 24 sites it rests on a form that is shallow in r²SCAN, with a filled level over the conduction edge or within 0.3 eV of it, and half or more of such forms ionised in a larger cell."}, "the level (+1/−1) from the conduction edge with H⁻ alone at −1, in eV": {"sites": 25, "mean": {"r²SCAN": 1.3, "HSE06": 1.15, "DD-PBE0": 0.81, "HISS": 0.76, "HSE06, relaxed": 1.1}, "standard_deviation": {"r²SCAN": 0.16, "HSE06": 0.17, "DD-PBE0": 0.18, "HISS": 0.21, "HSE06, relaxed": 0.17}, "least": {"r²SCAN": 0.96, "HSE06": 0.84, "DD-PBE0": 0.51, "HISS": 0.45, "HSE06, relaxed": 0.8}, "most": {"r²SCAN": 1.65, "HSE06": 1.53, "DD-PBE0": 1.2, "HISS": 1.25, "HSE06, relaxed": 1.47}}, "the formation energy at charge −1 with H⁻ alone, in eV": {"sites": 26, "mean": {"r²SCAN": 1.44, "HSE06": 1.31, "DD-PBE0": 0.97, "HISS": 0.89, "HSE06, relaxed": 1.26}, "standard_deviation": {"r²SCAN": 0.28, "HSE06": 0.29, "DD-PBE0": 0.29, "HISS": 0.34, "HSE06, relaxed": 0.28}, "least": {"r²SCAN": 0.83, "HSE06": 0.74, "DD-PBE0": 0.39, "HISS": 0.2, "HSE06, relaxed": 0.69}, "most": {"r²SCAN": 1.99, "HSE06": 1.91, "DD-PBE0": 1.57, "HISS": 1.57, "HSE06, relaxed": 1.87}, "HSE06's_mean_by_the_metals": {"In2": "1.16 at 7 sites", "InZn": "1.32 at 10 sites"}}, "the energy at charge −1 of the hydroxyl beside trapped electrons, over H⁻'s, in eV": {"sites": 25, "mean": {"r²SCAN": -0.51, "HSE06": -0.53, "DD-PBE0": -0.51, "HISS": -0.33, "HSE06, relaxed": -0.53}, "standard_deviation": {"r²SCAN": 0.39, "HSE06": 0.44, "DD-PBE0": 0.44, "HISS": 0.53, "HSE06, relaxed": 0.43}, "least": {"r²SCAN": -1.38, "HSE06": -1.75, "DD-PBE0": -1.75, "HISS": -1.96, "HSE06, relaxed": -1.74}, "most": {"r²SCAN": 0.13, "HSE06": 0.18, "DD-PBE0": 0.21, "HISS": 0.4, "HSE06, relaxed": 0.16}, "note": "At 13 of those 25 sites it rests on a form that is shallow in r²SCAN, with a filled level over the conduction edge or within 0.3 eV of it, and half or more of such forms ionised in a larger cell."}, "the barrier of the lowest hop found at charge +1 (the proton moves to another O), in eV": {"sites": 24, "mean": {"r²SCAN": 0.58, "HSE06": 0.6, "DD-PBE0": 0.61, "HISS": 0.68}, "standard_deviation": {"r²SCAN": 0.18, "HSE06": 0.22, "DD-PBE0": 0.22, "HISS": 0.28}, "least": {"r²SCAN": 0.27, "HSE06": 0.26, "DD-PBE0": 0.26, "HISS": 0.22}, "most": {"r²SCAN": 0.92, "HSE06": 1.05, "DD-PBE0": 1.06, "HISS": 1.28}, "HSE06's_mean_by_the_metals": {"In2": "0.74 at 4 sites", "In2Ga": "0.74 at 3 sites", "In2Zn": "0.62 at 5 sites", "In3": "0.50 at 9 sites"}}, "log10 of the rate per second of the lowest hop found at charge +1 (the proton moves to another O), at 100 °C": {"sites": 23, "mean": {"r²SCAN": 6.6, "HSE06": 6.3, "DD-PBE0": 6.2, "HISS": 5.2}, "standard_deviation": {"r²SCAN": 2.5, "HSE06": 2.9, "DD-PBE0": 2.9, "HISS": 3.6}}, "log10 of the rate per second of the lowest hop found at charge +1 (the proton moves to another O), at 250 °C": {"sites": 23, "mean": {"r²SCAN": 8.4, "HSE06": 8.2, "DD-PBE0": 8.1, "HISS": 7.4}, "standard_deviation": {"r²SCAN": 1.8, "HSE06": 2.1, "DD-PBE0": 2.1, "HISS": 2.6}}, "log10 of the rate per second of the lowest hop found at charge +1 (the proton moves to another O), at 400 °C": {"sites": 23, "mean": {"r²SCAN": 9.4, "HSE06": 9.3, "DD-PBE0": 9.2, "HISS": 8.7}, "standard_deviation": {"r²SCAN": 1.4, "HSE06": 1.6, "DD-PBE0": 1.6, "HISS": 2.0}}, "the barrier of the lowest hop found at charge −1 (H moves among the metals), in eV": {"sites": 18, "mean": {"r²SCAN": 0.84, "HSE06": 0.88, "DD-PBE0": 0.88, "HISS": 0.98, "HSE06, relaxed": 0.87}, "standard_deviation": {"r²SCAN": 0.35, "HSE06": 0.36, "DD-PBE0": 0.37, "HISS": 0.41, "HSE06, relaxed": 0.36}, "least": {"r²SCAN": 0.32, "HSE06": 0.39, "DD-PBE0": 0.39, "HISS": 0.38, "HSE06, relaxed": 0.39}, "most": {"r²SCAN": 1.55, "HSE06": 1.67, "DD-PBE0": 1.69, "HISS": 1.95, "HSE06, relaxed": 1.66}, "HSE06's_mean_by_the_metals": {"In2": "1.16 at 4 sites", "InZn": "0.72 at 9 sites"}, "note": "In r²SCAN the defect would probably ionise first at 7 of them."}, "log10 of the rate per second of the lowest hop found at charge −1 (H moves among the metals), at 100 °C": {"sites": 18, "mean": {"r²SCAN": 2.0, "HSE06": 1.5, "DD-PBE0": 1.4, "HISS": 0.1, "HSE06, relaxed": 1.6}, "standard_deviation": {"r²SCAN": 4.8, "HSE06": 4.9, "DD-PBE0": 4.9, "HISS": 5.4, "HSE06, relaxed": 4.8}}, "log10 of the rate per second of the lowest hop found at charge −1 (H moves among the metals), at 250 °C": {"sites": 18, "mean": {"r²SCAN": 5.2, "HSE06": 4.9, "DD-PBE0": 4.8, "HISS": 3.8, "HSE06, relaxed": 4.9}, "standard_deviation": {"r²SCAN": 3.4, "HSE06": 3.5, "DD-PBE0": 3.5, "HISS": 3.8, "HSE06, relaxed": 3.4}}, "log10 of the rate per second of the lowest hop found at charge −1 (H moves among the metals), at 400 °C": {"sites": 18, "mean": {"r²SCAN": 6.9, "HSE06": 6.7, "DD-PBE0": 6.7, "HISS": 5.9, "HSE06, relaxed": 6.7}, "standard_deviation": {"r²SCAN": 2.7, "HSE06": 2.8, "DD-PBE0": 2.8, "HISS": 3.0, "HSE06, relaxed": 2.7}}, "the barrier of the lowest hop found at charge −1 (from H on metal to a hydroxyl), in eV": {"sites": 5, "mean": {"HSE06": 1.23, "DD-PBE0": 1.24, "HISS": 1.38, "HSE06, relaxed": 1.22}, "standard_deviation": {"HSE06": 0.5, "DD-PBE0": 0.51, "HISS": 0.6, "HSE06, relaxed": 0.51}, "least": {"HSE06": 0.6, "DD-PBE0": 0.61, "HISS": 0.62, "HSE06, relaxed": 0.58}, "most": {"HSE06": 1.8, "DD-PBE0": 1.83, "HISS": 2.1, "HSE06, relaxed": 1.8}, "note": "In r²SCAN the defect would probably ionise first at 3 of them, and the hop is shallow at 5 of them, where a larger cell would probably lower its barrier."}, "log10 of the rate per second of the lowest hop found at charge −1 (from H on metal to a hydroxyl), at 100 °C": {"sites": 5, "mean": {"HSE06": -2.1, "DD-PBE0": -2.3, "HISS": -4.1, "HSE06, relaxed": -2.0}, "standard_deviation": {"HSE06": 6.3, "DD-PBE0": 6.4, "HISS": 7.7, "HSE06, relaxed": 6.4}}, "log10 of the rate per second of the lowest hop found at charge −1 (from H on metal to a hydroxyl), at 250 °C": {"sites": 5, "mean": {"HSE06": 2.4, "DD-PBE0": 2.2, "HISS": 1.0, "HSE06, relaxed": 2.4}, "standard_deviation": {"HSE06": 4.6, "DD-PBE0": 4.6, "HISS": 5.5, "HSE06, relaxed": 4.6}}, "log10 of the rate per second of the lowest hop found at charge −1 (from H on metal to a hydroxyl), at 400 °C": {"sites": 5, "mean": {"HSE06": 4.9, "DD-PBE0": 4.8, "HISS": 3.8, "HSE06, relaxed": 4.9}, "standard_deviation": {"HSE06": 3.5, "DD-PBE0": 3.6, "HISS": 4.3, "HSE06, relaxed": 3.6}}}